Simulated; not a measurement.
{"material": "amorphous Al₀.₉Si₀.₁O₀.₉₄N₀.₄ on GaN", "family": "amorphous insulators on GaN and silicon carbide", "design": {"channel": "GaN", "host": "Al", "guest": "Si", "share": 0.1, "nitrogen": 0.3}, "what": "one periodic stack of amorphous Al₀.₉Si₀.₁O₀.₉₄N₀.₄ and GaN(0001), with two interfaces", "formula": "Al52Ga120H18N146O60Si6", "method": "Quenched from the melt with the learned potential PET-MAD, and partly relaxed in r²SCAN with the channel's inner planes held. The barriers use this stack's line-up, HSE06 edges for the channel, and dielectric-dependent PBE0 edges for the vibrating glass. The channel is two mirrored halves, whose backs are capped with hydrogen and face each other across a gap.", "check_against_measurements": {"summary": "Barriers for holes were compared with 18 photoemission values from three groups, mostly of simple oxides on GaN. A change of insulator within one group's values was 0.63 eV off, against 1.03 eV for predicting no change, but among the metal oxides alone it was hardly better than predicting no change. Barriers for electrons failed the same check (1.6 eV off, no better than no change), and oxynitrides, the interface's own dipole and the other properties are unchecked.", "properties": {"barrier for holes": {"bar": "missed, with an error in a change of 0.63 eV, where 0.5 was allowed and predicting no change gives 1.03", "least_change_taken_as_resolved": "0.65 eV"}}, "failed": {"barrier for electrons": "an error in a change of 1.63 eV, against a bar of 0.50 and 1.60 for predicting no change"}}, "known_limit": "Against 12 measured cases on GaN and SiC, ten of this method's conduction edges were within about 0.8 eV, as often high as low. MgO's was about 3 eV too low, and that of an oxide of Al and Ti 1.5 eV too high. So a change in the barrier for electrons between insulators was no better than predicting none.", "caveats": ["By our own rule, a cell is partly crystallised if its cations' strongest Bragg peak is over half a perfect crystal's. Glassy ones have 0.15 to 0.4 of it, and some lie between.", "The hybrid's gaps of these glasses can miss those of real films by about 2 eV either way. Silica's is 9.9 eV against a measured 8.9 (Afanas'ev and Stesmans, 2000), and MgO's barriers on GaN are 2.3 eV for holes and 0.1 for electrons, against a measured 1.2 and 2.8 (Supardan and colleagues, 2019)."], "against_photoemission": "This very pair wasn't compared. In the check's Al₂O₃ on GaN, the insulator's conduction edge over the channel's valence edge is 0.13 eV above the median of 3 series of measurements (whose values span 0.8 eV), and the barrier for holes is within 0.1 eV of the median of 2 series of measurements (whose values span 0.8 eV). Nitrogen moves the valence edge, and this design may miss by another amount.", "quench_ps": 13.8, "partly_crystallised": false, "strongest_bragg_peak_of_the_cations": 0.222, "barriers_ev": {"electrons": 2.537, "holes": -0.08}, "r2scan_gap_at_one_k_point_ev": 0.341, "largest_force_left_ev_angstrom": 0.096, "structure_from_learned_potential": {"lattice_angstrom": [[9.567, 5.524, 0.0], [-9.567, 5.524, 0.0], [0.0, 0.0, 46.178]], "sites_fractional": [["Ga", 0.0085, 0.502, 0.6049], ["Ga", 0.1772, 0.8433, 0.6085], ["Ga", 0.0067, 0.0002, 0.6101], ["Ga", 0.1721, 0.3315, 0.6112], ["Ga", 0.3367, 0.663, 0.6046], ["Ga", 0.3475, 0.1712, 0.6057], ["Ga", 0.5077, 0.4952, 0.6079], ["Ga", 0.6705, 0.8284, 0.6063], ["Ga", 0.5108, 0.9922, 0.6058], ["Ga", 0.6795, 0.3386, 0.6048], ["Ga", 0.8412, 0.6694, 0.6056], ["Ga", 0.8359, 0.1662, 0.6064], ["N", 0.1735, 0.6737, 0.5935], ["N", 0.3458, 0.0024, 0.5932], ["N", 0.1752, 0.1675, 0.5954], ["N", 0.339, 0.4943, 0.5947], ["N", 0.505, 0.8262, 0.5916], ["N", 0.5111, 0.3361, 0.592], ["N", 0.6719, 0.6626, 0.5931], ["N", 0.8385, 0.9962, 0.5939], ["N", 0.6701, 0.1672, 0.5929], ["N", 0.8442, 0.5048, 0.5923], ["N", 0.0081, 0.8369, 0.5944], ["N", 0.0073, 0.3335, 0.5935], ["Ga", 0.1674, 0.6685, 0.551], ["Ga", 0.3351, 0.0001, 0.5511], ["Ga", 0.1674, 0.1671, 0.5522], ["Ga", 0.3337, 0.4978, 0.5517], ["Ga", 0.5008, 0.8325, 0.55], ["Ga", 0.5013, 0.3341, 0.5504], ["Ga", 0.6668, 0.6658, 0.551], ["Ga", 0.8343, 0.9992, 0.5515], ["Ga", 0.6671, 0.1668, 0.5507], ["Ga", 0.8349, 0.5011, 0.5503], ["Ga", 0.0018, 0.8352, 0.5516], ["Ga", 0.0015, 0.3329, 0.5513], ["N", 0.0, 0.5, 0.5375], ["N", 0.1667, 0.8333, 0.5375], ["N", 0.0, 0.0, 0.5375], ["N", 0.1667, 0.3333, 0.5375], ["N", 0.3333, 0.6667, 0.5375], ["N", 0.3333, 0.1667, 0.5375], ["N", 0.5, 0.5, 0.5375], ["N", 0.6667, 0.8333, 0.5375], ["N", 0.5, 0.0, 0.5375], ["N", 0.6667, 0.3333, 0.5375], ["N", 0.8333, 0.6667, 0.5375], ["N", 0.8333, 0.1667, 0.5375], ["Ga", 0.0, 0.5, 0.4951], ["Ga", 0.1667, 0.8333, 0.4951], ["Ga", 0.0, 0.0, 0.4951], ["Ga", 0.1667, 0.3333, 0.4951], ["Ga", 0.3333, 0.6667, 0.4951], ["Ga", 0.3333, 0.1667, 0.4951], ["Ga", 0.5, 0.5, 0.4951], ["Ga", 0.6667, 0.8333, 0.4951], ["Ga", 0.5, 0.0, 0.4951], ["Ga", 0.6667, 0.3333, 0.4951], ["Ga", 0.8333, 0.6667, 0.4951], ["Ga", 0.8333, 0.1667, 0.4951], ["N", 0.1667, 0.6667, 0.4812], ["N", 0.3333, 1.0, 0.4812], ["N", 0.1667, 0.1667, 0.4812], ["N", 0.3333, 0.5, 0.4812], ["N", 0.5, 0.8333, 0.4812], ["N", 0.5, 0.3333, 0.4812], ["N", 0.6667, 0.6667, 0.4812], ["N", 0.8333, 1.0, 0.4812], ["N", 0.6667, 0.1667, 0.4812], ["N", 0.8333, 0.5, 0.4812], ["N", 0.0, 0.8333, 0.4812], ["N", 1.0, 0.3333, 0.4812], ["Ga", 0.1667, 0.6667, 0.4389], ["Ga", 0.3333, 1.0, 0.4389], ["Ga", 0.1667, 0.1667, 0.4389], ["Ga", 0.3333, 0.5, 0.4389], ["Ga", 0.5, 0.8333, 0.4389], ["Ga", 0.5, 0.3333, 0.4389], ["Ga", 0.6667, 0.6667, 0.4389], ["Ga", 0.8333, 1.0, 0.4389], ["Ga", 0.6667, 0.1667, 0.4389], ["Ga", 0.8333, 0.5, 0.4389], ["Ga", 0.0, 0.8333, 0.4389], ["Ga", 1.0, 0.3333, 0.4389], ["N", 0.0, 0.5, 0.425], ["N", 0.1667, 0.8333, 0.425], ["N", 0.0, 0.0, 0.425], ["N", 0.1667, 0.3333, 0.425], ["N", 0.3333, 0.6667, 0.425], ["N", 0.3333, 0.1667, 0.425], ["N", 0.5, 0.5, 0.425], ["N", 0.6667, 0.8333, 0.425], ["N", 0.5, 0.0, 0.425], ["N", 0.6667, 0.3333, 0.425], ["N", 0.8333, 0.6667, 0.425], ["N", 0.8333, 0.1667, 0.425], ["Ga", 0.0, 0.5, 0.3826], ["Ga", 0.1667, 0.8333, 0.3826], ["Ga", 0.0, 0.0, 0.3826], ["Ga", 0.1667, 0.3333, 0.3826], ["Ga", 0.3333, 0.6667, 0.3826], ["Ga", 0.3333, 0.1667, 0.3826], ["Ga", 0.5, 0.5, 0.3826], ["Ga", 0.6667, 0.8333, 0.3826], ["Ga", 0.5, 0.0, 0.3826], ["Ga", 0.6667, 0.3333, 0.3826], ["Ga", 0.8333, 0.6667, 0.3826], ["Ga", 0.8333, 0.1667, 0.3826], ["N", 0.1667, 0.6667, 0.3688], ["N", 0.3333, 1.0, 0.3688], ["N", 0.1667, 0.1667, 0.3688], ["N", 0.3333, 0.5, 0.3688], ["N", 0.5, 0.8333, 0.3688], ["N", 0.5, 0.3333, 0.3688], ["N", 0.6667, 0.6667, 0.3688], ["N", 0.8333, 1.0, 0.3688], ["N", 0.6667, 0.1667, 0.3688], ["N", 0.8333, 0.5, 0.3688], ["N", 0.0, 0.8333, 0.3688], ["N", 1.0, 0.3333, 0.3688], ["H", 0.3333, 1.0, 0.3467], ["H", 0.1667, 0.1667, 0.3467], ["H", 0.3333, 0.5, 0.3467], ["H", 0.5, 0.8333, 0.3467], ["H", 0.6667, 0.6667, 0.3467], ["H", 0.6667, 0.1667, 0.3467], ["H", 0.8333, 0.5, 0.3467], ["H", 0.0, 0.8333, 0.3467], ["H", 1.0, 0.3333, 0.3467], ["Ga", 0.9985, 0.5035, 0.0023], ["Ga", 0.1709, 0.8346, 0.0021], ["Ga", 0.9956, 0.0013, 0.9992], ["Ga", 0.1687, 0.3371, 0.0004], ["Ga", 0.337, 0.6697, 0.9993], ["Ga", 0.3458, 0.1665, 0.997], ["Ga", 0.4993, 0.4985, 0.0001], ["Ga", 0.662, 0.8446, 0.9996], ["Ga", 0.515, 0.9996, 0.9998], ["Ga", 0.6642, 0.3388, 0.9984], ["Ga", 0.8399, 0.6775, 0.9994], ["Ga", 0.8383, 0.1732, 0.0025], ["N", 0.1676, 0.6656, 0.014], ["N", 0.3417, 0.9989, 0.0137], ["N", 0.1702, 0.1672, 0.0107], ["N", 0.335, 0.5024, 0.014], ["N", 0.4945, 0.8302, 0.0165], ["N", 0.5017, 0.3361, 0.0144], ["N", 0.6679, 0.6738, 0.0108], ["N", 0.8347, 0.0044, 0.0152], ["N", 0.6706, 0.1752, 0.0127], ["N", 0.8318, 0.5055, 0.0136], ["N", 0.0051, 0.8405, 0.0139], ["N", 0.0044, 0.3397, 0.0151], ["Ga", 0.1675, 0.6666, 0.0565], ["Ga", 0.3351, 0.0004, 0.0559], ["Ga", 0.1678, 0.1663, 0.0549], ["Ga", 0.3337, 0.5008, 0.0562], ["Ga", 0.4987, 0.8328, 0.0573], ["Ga", 0.5001, 0.3333, 0.0561], ["Ga", 0.6665, 0.6677, 0.0552], ["Ga", 0.8334, 0.9998, 0.0568], ["Ga", 0.6664, 0.1678, 0.0561], ["Ga", 0.8325, 0.5004, 0.0561], ["Ga", 0.0005, 0.8346, 0.0564], ["Ga", 0.0011, 0.334, 0.057], ["N", 0.0, 0.5, 0.0701], ["N", 0.1667, 0.8333, 0.0701], ["N", 0.0, 0.0, 0.0701], ["N", 0.1667, 0.3333, 0.0701], ["N", 0.3333, 0.6667, 0.0701], ["N", 0.3333, 0.1667, 0.0701], ["N", 0.5, 0.5, 0.0701], ["N", 0.6667, 0.8333, 0.0701], ["N", 0.5, 0.0, 0.0701], ["N", 0.6667, 0.3333, 0.0701], ["N", 0.8333, 0.6667, 0.0701], ["N", 0.8333, 0.1667, 0.0701], ["Ga", 0.0, 0.5, 0.1125], ["Ga", 0.1667, 0.8333, 0.1125], ["Ga", 0.0, 0.0, 0.1125], ["Ga", 0.1667, 0.3333, 0.1125], ["Ga", 0.3333, 0.6667, 0.1125], ["Ga", 0.3333, 0.1667, 0.1125], ["Ga", 0.5, 0.5, 0.1125], ["Ga", 0.6667, 0.8333, 0.1125], ["Ga", 0.5, 0.0, 0.1125], ["Ga", 0.6667, 0.3333, 0.1125], ["Ga", 0.8333, 0.6667, 0.1125], ["Ga", 0.8333, 0.1667, 0.1125], ["N", 0.1667, 0.6667, 0.1263], ["N", 0.3333, 1.0, 0.1263], ["N", 0.1667, 0.1667, 0.1263], ["N", 0.3333, 0.5, 0.1263], ["N", 0.5, 0.8333, 0.1263], ["N", 0.5, 0.3333, 0.1263], ["N", 0.6667, 0.6667, 0.1263], ["N", 0.8333, 1.0, 0.1263], ["N", 0.6667, 0.1667, 0.1263], ["N", 0.8333, 0.5, 0.1263], ["N", 0.0, 0.8333, 0.1263], ["N", 1.0, 0.3333, 0.1263], ["Ga", 0.1667, 0.6667, 0.1687], ["Ga", 0.3333, 1.0, 0.1687], ["Ga", 0.1667, 0.1667, 0.1687], ["Ga", 0.3333, 0.5, 0.1687], ["Ga", 0.5, 0.8333, 0.1687], ["Ga", 0.5, 0.3333, 0.1687], ["Ga", 0.6667, 0.6667, 0.1687], ["Ga", 0.8333, 1.0, 0.1687], ["Ga", 0.6667, 0.1667, 0.1687], ["Ga", 0.8333, 0.5, 0.1687], ["Ga", 0.0, 0.8333, 0.1687], ["Ga", 1.0, 0.3333, 0.1687], ["N", 0.0, 0.5, 0.1826], ["N", 0.1667, 0.8333, 0.1826], ["N", 0.0, 0.0, 0.1826], ["N", 0.1667, 0.3333, 0.1826], ["N", 0.3333, 0.6667, 0.1826], ["N", 0.3333, 0.1667, 0.1826], ["N", 0.5, 0.5, 0.1826], ["N", 0.6667, 0.8333, 0.1826], ["N", 0.5, 0.0, 0.1826], ["N", 0.6667, 0.3333, 0.1826], ["N", 0.8333, 0.6667, 0.1826], ["N", 0.8333, 0.1667, 0.1826], ["Ga", 0.0, 0.5, 0.225], ["Ga", 0.1667, 0.8333, 0.225], ["Ga", 0.0, 0.0, 0.225], ["Ga", 0.1667, 0.3333, 0.225], ["Ga", 0.3333, 0.6667, 0.225], ["Ga", 0.3333, 0.1667, 0.225], ["Ga", 0.5, 0.5, 0.225], ["Ga", 0.6667, 0.8333, 0.225], ["Ga", 0.5, 0.0, 0.225], ["Ga", 0.6667, 0.3333, 0.225], ["Ga", 0.8333, 0.6667, 0.225], ["Ga", 0.8333, 0.1667, 0.225], ["N", 0.1667, 0.6667, 0.2388], ["N", 0.3333, 1.0, 0.2388], ["N", 0.1667, 0.1667, 0.2388], ["N", 0.3333, 0.5, 0.2388], ["N", 0.5, 0.8333, 0.2388], ["N", 0.5, 0.3333, 0.2388], ["N", 0.6667, 0.6667, 0.2388], ["N", 0.8333, 1.0, 0.2388], ["N", 0.6667, 0.1667, 0.2388], ["N", 0.8333, 0.5, 0.2388], ["N", 0.0, 0.8333, 0.2388], ["N", 1.0, 0.3333, 0.2388], ["H", 0.3333, 1.0, 0.2609], ["H", 0.1667, 0.1667, 0.2609], ["H", 0.3333, 0.5, 0.2609], ["H", 0.5, 0.8333, 0.2609], ["H", 0.6667, 0.6667, 0.2609], ["H", 0.6667, 0.1667, 0.2609], ["H", 0.8333, 0.5, 0.2609], ["H", 0.0, 0.8333, 0.2609], ["H", 1.0, 0.3333, 0.2609], ["Al", 0.498, 0.3371, 0.9397], ["O", 0.19, 0.1316, 0.6965], ["N", 0.7028, 0.317, 0.8354], ["O", 0.5338, 0.668, 0.8108], ["O", 0.3198, 0.6465, 0.645], ["Al", 0.193, 0.129, 0.9007], ["N", 0.0343, 0.8586, 0.711], ["O", 0.6208, 0.7617, 0.6449], ["N", 0.821, 0.1415, 0.7509], ["O", 0.6554, 0.832, 0.7576], ["Al", 0.1294, 0.2423, 0.8602], ["Al", 0.9952, 0.282, 0.7675], ["Al", 0.886, 0.4317, 0.829], ["O", 0.1383, 0.9776, 0.9236], ["O", 0.673, 0.0557, 0.8292], ["N", 0.1391, 0.3314, 0.6522], ["O", 0.3443, 0.4371, 0.6998], ["O", 0.4577, 0.3392, 0.8546], ["Al", 0.9262, 0.189, 0.8941], ["N", 0.806, 0.6325, 0.7547], ["Al", 0.4114, 0.6523, 0.8893], ["N", 0.2666, 0.104, 0.8026], ["O", 0.1576, 0.6346, 0.9102], ["O", 0.7458, 0.8758, 0.8526], ["Si", 0.6674, 0.0832, 0.6649], ["O", 0.5432, 0.4728, 0.6483], ["O", 0.2605, 0.0088, 0.7438], ["Al", 0.8389, 0.5238, 0.946], ["O", 0.0133, 0.0199, 0.6502], ["O", 0.8179, 0.2896, 0.7028], ["Al", 0.2703, 0.7254, 0.7773], ["Al", 0.4038, 0.0287, 0.6593], ["O", 0.4181, 0.2461, 0.7536], ["Si", 0.1324, 0.8523, 0.7409], ["Al", 0.1818, 0.6683, 0.8427], ["N", 0.7944, 0.0366, 0.9094], ["Al", 0.6654, 0.1727, 0.7594], ["N", 0.7308, 0.5895, 0.8519], ["O", 0.5181, 0.0927, 0.7377], ["Si", 0.6007, 0.1486, 0.8261], ["N", 0.7287, 0.3623, 0.7552], ["Al", 0.2704, 0.9454, 0.8191], ["O", 0.1597, 0.8079, 0.8391], ["N", 0.1771, 0.3087, 0.7819], ["O", 0.2234, 0.4038, 0.841], ["Al", 0.735, 0.8691, 0.8927], ["Al", 0.8199, 0.041, 0.8336], ["Si", 0.8406, 0.1633, 0.7134], ["Al", 0.1056, 0.1114, 0.79], ["N", 0.8843, 0.5537, 0.7009], ["O", 0.4518, 0.454, 0.9608], ["O", 0.2137, 0.9144, 0.6465], ["Al", 0.0034, 0.3568, 0.9467], ["O", 0.8273, 0.7739, 0.8041], ["Al", 0.1948, 0.2931, 0.69], ["O", 0.9454, 0.1845, 0.8552], ["O", 0.1746, 0.5637, 0.6972], ["Al", 0.3816, 0.5973, 0.8347], ["N", 0.8156, 0.1436, 0.6459], ["O", 0.8675, 0.543, 0.9081], ["Al", 0.7564, 0.6051, 0.8912], ["N", 0.4806, 0.767, 0.7002], ["Al", 0.4481, 0.4249, 0.8876], ["N", 0.4035, 0.1589, 0.9593], ["Al", 0.3749, 0.3526, 0.7748], ["Al", 0.2922, 0.9923, 0.9425], ["N", 0.5132, 0.9506, 0.647], ["Al", 0.7349, 0.3804, 0.7152], ["Si", 0.8987, 0.708, 0.7845], ["O", 0.4356, 0.078, 0.8391], ["O", 0.345, 0.4966, 0.9089], ["O", 0.3821, 0.9024, 0.9289], ["O", 0.3312, 0.6895, 0.8612], ["Al", 0.3898, 0.0806, 0.7725], ["O", 0.0166, 0.5215, 0.8563], ["Al", 0.6177, 0.4231, 0.8357], ["Al", 0.1546, 0.9671, 0.6794], ["Si", 0.5588, 0.3216, 0.6632], ["O", 0.8834, 0.1985, 0.9627], ["N", 0.1773, 0.7232, 0.7395], ["Al", 0.6405, 0.4662, 0.766], ["Al", 0.0196, 0.031, 0.7178], ["O", 0.1002, 0.2251, 0.8995], ["Al", 0.3331, 0.5024, 0.9463], ["O", 0.9129, 0.0505, 0.8005], ["N", 0.5536, 0.3448, 0.7001], ["Al", 0.0417, 0.5611, 0.7193], ["N", 0.2395, 0.6122, 0.8091], ["Al", 0.504, 0.8454, 0.9394], ["O", 0.9576, 0.3511, 0.9094], ["Al", 0.4783, 0.7768, 0.662], ["Al", 0.8337, 0.9766, 0.7623], ["Al", 0.5095, 0.4909, 0.7136], ["O", 0.9146, 0.5762, 0.8004], ["O", 0.8346, 0.6649, 0.6468], ["O", 0.9257, 0.9644, 0.9601], ["N", 0.1842, 0.1146, 0.861], ["Al", 0.0017, 0.5179, 0.8947], ["O", 0.562, 0.138, 0.791], ["Al", 0.5237, 0.6719, 0.7717], ["Al", 0.672, 0.6473, 0.6616], ["O", 0.4824, 0.5817, 0.8643], ["Al", 0.1432, 0.4206, 0.8087], ["O", 0.5982, 0.4727, 0.9095], ["O", 0.9721, 0.4889, 0.9607], ["O", 0.5498, 0.7911, 0.9069], ["O", 0.7155, 0.3896, 0.6455], ["Al", 0.3241, 0.6934, 0.7208], ["N", 0.6367, 0.9379, 0.9665], ["O", 0.1637, 0.3804, 0.9599], ["O", 0.0134, 0.4384, 0.747], ["N", 0.9548, 0.3586, 0.8003], ["O", 0.0178, 0.5252, 0.6459], ["O", 0.0536, 0.827, 0.773], ["O", 0.1796, 0.8273, 0.9619], ["Al", 0.8079, 0.0286, 0.9477], ["O", 0.3766, 0.679, 0.7569], ["O", 0.3325, 0.8997, 0.7881], ["N", 0.9963, 0.183, 0.7012], ["Al", 0.847, 0.6963, 0.717], ["N", 0.354, 0.6753, 0.9572], ["O", 0.6743, 0.3908, 0.9586], ["O", 0.0262, 0.0528, 0.7556], ["N", 0.6736, 0.6604, 0.7005], ["Al", 0.9726, 0.1545, 0.6609], ["Al", 0.7044, 0.7177, 0.833], ["O", 0.4166, 0.1967, 0.6447], ["O", 0.8839, 0.6918, 0.9592], ["O", 0.586, 0.1719, 0.6703], ["Al", 0.6514, 0.8141, 0.7164], ["Al", 0.8995, 0.4511, 0.7733], ["O", 0.3632, 0.2645, 0.9102], ["Al", 0.4095, 0.148, 0.7202], ["O", 0.7052, 0.0308, 0.6956], ["O", 0.5421, 0.4089, 0.7997], ["Al", 0.1637, 0.5093, 0.6613], ["Al", 0.2364, 0.7306, 0.9402], ["O", 0.33, 0.0158, 0.6923], ["N", 0.8236, 0.7805, 0.9058], ["Al", 0.9473, 0.8496, 0.9349], ["Al", 0.3394, 0.1766, 0.8406], ["O", 0.8347, 0.9223, 0.7221], ["Al", 0.8751, 0.5356, 0.6616], ["N", 0.5035, 0.513, 0.7535]]}, "structure_after_r2scan": {"lattice_angstrom": [[9.567, 5.524, 0.0], [-9.567, 5.524, 0.0], [0.0, 0.0, 46.178]], "sites_fractional": [["Ga", 0.0033, 0.4992, 0.6056], ["Ga", 0.1702, 0.8398, 0.6093], ["Ga", 0.9987, 0.9982, 0.6097], ["Ga", 0.1654, 0.3276, 0.6119], ["Ga", 0.3314, 0.66, 0.6055], ["Ga", 0.3411, 0.1683, 0.6063], ["Ga", 0.5024, 0.4922, 0.6085], ["Ga", 0.6648, 0.8252, 0.6071], ["Ga", 0.5044, 0.9887, 0.6064], ["Ga", 0.6737, 0.3356, 0.6054], ["Ga", 0.8362, 0.6669, 0.6065], ["Ga", 0.829, 0.1635, 0.6066], ["N", 0.1687, 0.6711, 0.5939], ["N", 0.3392, 0.9991, 0.5938], ["N", 0.1701, 0.1651, 0.5953], ["N", 0.3339, 0.4916, 0.595], ["N", 0.4998, 0.8233, 0.592], ["N", 0.5058, 0.3331, 0.5924], ["N", 0.6671, 0.66, 0.5935], ["N", 0.8308, 0.9936, 0.5936], ["N", 0.6631, 0.1642, 0.5928], ["N", 0.8389, 0.502, 0.5927], ["N", 0.0026, 0.8344, 0.5947], ["N", 0.0021, 0.3311, 0.5937], ["Ga", 0.167, 0.6683, 0.5514], ["Ga", 0.3341, 0.9998, 0.5515], ["Ga", 0.1667, 0.1671, 0.5524], ["Ga", 0.3331, 0.4975, 0.5521], ["Ga", 0.5004, 0.8322, 0.5505], ["Ga", 0.5006, 0.3338, 0.5508], ["Ga", 0.6663, 0.6657, 0.5513], ["Ga", 0.8332, 0.9987, 0.5516], ["Ga", 0.6662, 0.1663, 0.5509], ["Ga", 0.8343, 0.5007, 0.5506], ["Ga", 0.0009, 0.8343, 0.5519], ["Ga", 0.001, 0.3328, 0.5516], ["N", 0.0, 0.5, 0.5375], ["N", 0.1667, 0.8333, 0.5375], ["N", 0.0, 0.0, 0.5375], ["N", 0.1667, 0.3333, 0.5375], ["N", 0.3333, 0.6667, 0.5375], ["N", 0.3333, 0.1667, 0.5375], ["N", 0.5, 0.5, 0.5375], ["N", 0.6667, 0.8333, 0.5375], ["N", 0.5, 0.0, 0.5375], ["N", 0.6667, 0.3333, 0.5375], ["N", 0.8333, 0.6667, 0.5375], ["N", 0.8333, 0.1667, 0.5375], ["Ga", 0.0, 0.5, 0.4951], ["Ga", 0.1667, 0.8333, 0.4951], ["Ga", 0.0, 0.0, 0.4951], ["Ga", 0.1667, 0.3333, 0.4951], ["Ga", 0.3333, 0.6667, 0.4951], ["Ga", 0.3333, 0.1667, 0.4951], ["Ga", 0.5, 0.5, 0.4951], ["Ga", 0.6667, 0.8333, 0.4951], ["Ga", 0.5, 0.0, 0.4951], ["Ga", 0.6667, 0.3333, 0.4951], ["Ga", 0.8333, 0.6667, 0.4951], ["Ga", 0.8333, 0.1667, 0.4951], ["N", 0.1667, 0.6667, 0.4812], ["N", 0.3333, 1.0, 0.4812], ["N", 0.1667, 0.1667, 0.4812], ["N", 0.3333, 0.5, 0.4812], ["N", 0.5, 0.8333, 0.4812], ["N", 0.5, 0.3333, 0.4812], ["N", 0.6667, 0.6667, 0.4812], ["N", 0.8333, 1.0, 0.4812], ["N", 0.6667, 0.1667, 0.4812], ["N", 0.8333, 0.5, 0.4812], ["N", 0.0, 0.8333, 0.4812], ["N", 1.0, 0.3333, 0.4812], ["Ga", 0.1667, 0.6667, 0.4389], ["Ga", 0.3333, 1.0, 0.4389], ["Ga", 0.1667, 0.1667, 0.4389], ["Ga", 0.3333, 0.5, 0.4389], ["Ga", 0.5, 0.8333, 0.4389], ["Ga", 0.5, 0.3333, 0.4389], ["Ga", 0.6667, 0.6667, 0.4389], ["Ga", 0.8333, 1.0, 0.4389], ["Ga", 0.6667, 0.1667, 0.4389], ["Ga", 0.8333, 0.5, 0.4389], ["Ga", 0.0, 0.8333, 0.4389], ["Ga", 1.0, 0.3333, 0.4389], ["N", 0.0, 0.5, 0.425], ["N", 0.1667, 0.8333, 0.425], ["N", 0.0, 0.0, 0.425], ["N", 0.1667, 0.3333, 0.425], ["N", 0.3333, 0.6667, 0.425], ["N", 0.3333, 0.1667, 0.425], ["N", 0.5, 0.5, 0.425], ["N", 0.6667, 0.8333, 0.425], ["N", 0.5, 0.0, 0.425], ["N", 0.6667, 0.3333, 0.425], ["N", 0.8333, 0.6667, 0.425], ["N", 0.8333, 0.1667, 0.425], ["Ga", 0.0, 0.5, 0.3826], ["Ga", 0.1667, 0.8333, 0.3826], ["Ga", 0.0, 0.0, 0.3826], ["Ga", 0.1667, 0.3333, 0.3826], ["Ga", 0.3333, 0.6667, 0.3826], ["Ga", 0.3333, 0.1667, 0.3826], ["Ga", 0.5, 0.5, 0.3826], ["Ga", 0.6667, 0.8333, 0.3826], ["Ga", 0.5, 0.0, 0.3826], ["Ga", 0.6667, 0.3333, 0.3826], ["Ga", 0.8333, 0.6667, 0.3826], ["Ga", 0.8333, 0.1667, 0.3826], ["N", 0.1667, 0.6667, 0.3688], ["N", 0.3333, 1.0, 0.3688], ["N", 0.1667, 0.1667, 0.3688], ["N", 0.3333, 0.5, 0.3688], ["N", 0.5, 0.8333, 0.3688], ["N", 0.5, 0.3333, 0.3688], ["N", 0.6667, 0.6667, 0.3688], ["N", 0.8333, 1.0, 0.3688], ["N", 0.6667, 0.1667, 0.3688], ["N", 0.8333, 0.5, 0.3688], ["N", 0.0, 0.8333, 0.3688], ["N", 1.0, 0.3333, 0.3688], ["H", 0.3333, 1.0, 0.3467], ["H", 0.1667, 0.1667, 0.3467], ["H", 0.3333, 0.5, 0.3467], ["H", 0.5, 0.8333, 0.3467], ["H", 0.6667, 0.6667, 0.3467], ["H", 0.6667, 0.1667, 0.3467], ["H", 0.8333, 0.5, 0.3467], ["H", 0.0, 0.8333, 0.3467], ["H", 1.0, 0.3333, 0.3467], ["Ga", 0.9932, 0.5018, 0.0025], ["Ga", 0.1671, 0.8344, 0.0024], ["Ga", 0.9895, 0.9997, 0.9991], ["Ga", 0.1642, 0.3366, 0.0006], ["Ga", 0.3325, 0.6696, 0.9996], ["Ga", 0.3411, 0.1646, 0.9972], ["Ga", 0.4942, 0.497, 0.0002], ["Ga", 0.6559, 0.8434, 0.9997], ["Ga", 0.5122, 0.9991, 0.9988], ["Ga", 0.6597, 0.3382, 0.9988], ["Ga", 0.8358, 0.6764, 0.9997], ["Ga", 0.8346, 0.1729, 0.0028], ["N", 0.1627, 0.6646, 0.0142], ["N", 0.339, 0.9979, 0.0139], ["N", 0.1651, 0.1661, 0.0108], ["N", 0.3306, 0.5019, 0.0142], ["N", 0.4899, 0.8296, 0.0168], ["N", 0.497, 0.335, 0.0148], ["N", 0.6636, 0.6729, 0.0109], ["N", 0.8293, 0.0033, 0.0154], ["N", 0.6669, 0.1745, 0.0129], ["N", 0.8278, 0.5051, 0.0141], ["N", 0.001, 0.8403, 0.0141], ["N", 0.0006, 0.3389, 0.0154], ["Ga", 0.1673, 0.6665, 0.0563], ["Ga", 0.3352, 0.0003, 0.0557], ["Ga", 0.167, 0.1662, 0.0547], ["Ga", 0.3333, 0.5009, 0.0561], ["Ga", 0.4984, 0.8329, 0.0573], ["Ga", 0.4994, 0.3331, 0.0562], ["Ga", 0.666, 0.6677, 0.055], ["Ga", 0.833, 0.9999, 0.0567], ["Ga", 0.6656, 0.1675, 0.0559], ["Ga", 0.8319, 0.5004, 0.0562], ["Ga", 0.0001, 0.8345, 0.0563], ["Ga", 0.0007, 0.3342, 0.0571], ["N", 0.0, 0.5, 0.0701], ["N", 0.1667, 0.8333, 0.0701], ["N", 0.0, 0.0, 0.0701], ["N", 0.1667, 0.3333, 0.0701], ["N", 0.3333, 0.6667, 0.0701], ["N", 0.3333, 0.1667, 0.0701], ["N", 0.5, 0.5, 0.0701], ["N", 0.6667, 0.8333, 0.0701], ["N", 0.5, 0.0, 0.0701], ["N", 0.6667, 0.3333, 0.0701], ["N", 0.8333, 0.6667, 0.0701], ["N", 0.8333, 0.1667, 0.0701], ["Ga", 0.0, 0.5, 0.1125], ["Ga", 0.1667, 0.8333, 0.1125], ["Ga", 0.0, 0.0, 0.1125], ["Ga", 0.1667, 0.3333, 0.1125], ["Ga", 0.3333, 0.6667, 0.1125], ["Ga", 0.3333, 0.1667, 0.1125], ["Ga", 0.5, 0.5, 0.1125], ["Ga", 0.6667, 0.8333, 0.1125], ["Ga", 0.5, 0.0, 0.1125], ["Ga", 0.6667, 0.3333, 0.1125], ["Ga", 0.8333, 0.6667, 0.1125], ["Ga", 0.8333, 0.1667, 0.1125], ["N", 0.1667, 0.6667, 0.1263], ["N", 0.3333, 1.0, 0.1263], ["N", 0.1667, 0.1667, 0.1263], ["N", 0.3333, 0.5, 0.1263], ["N", 0.5, 0.8333, 0.1263], ["N", 0.5, 0.3333, 0.1263], ["N", 0.6667, 0.6667, 0.1263], ["N", 0.8333, 1.0, 0.1263], ["N", 0.6667, 0.1667, 0.1263], ["N", 0.8333, 0.5, 0.1263], ["N", 0.0, 0.8333, 0.1263], ["N", 1.0, 0.3333, 0.1263], ["Ga", 0.1667, 0.6667, 0.1687], ["Ga", 0.3333, 1.0, 0.1687], ["Ga", 0.1667, 0.1667, 0.1687], ["Ga", 0.3333, 0.5, 0.1687], ["Ga", 0.5, 0.8333, 0.1687], ["Ga", 0.5, 0.3333, 0.1687], ["Ga", 0.6667, 0.6667, 0.1687], ["Ga", 0.8333, 1.0, 0.1687], ["Ga", 0.6667, 0.1667, 0.1687], ["Ga", 0.8333, 0.5, 0.1687], ["Ga", 0.0, 0.8333, 0.1687], ["Ga", 1.0, 0.3333, 0.1687], ["N", 0.0, 0.5, 0.1826], ["N", 0.1667, 0.8333, 0.1826], ["N", 0.0, 0.0, 0.1826], ["N", 0.1667, 0.3333, 0.1826], ["N", 0.3333, 0.6667, 0.1826], ["N", 0.3333, 0.1667, 0.1826], ["N", 0.5, 0.5, 0.1826], ["N", 0.6667, 0.8333, 0.1826], ["N", 0.5, 0.0, 0.1826], ["N", 0.6667, 0.3333, 0.1826], ["N", 0.8333, 0.6667, 0.1826], ["N", 0.8333, 0.1667, 0.1826], ["Ga", 0.0, 0.5, 0.225], ["Ga", 0.1667, 0.8333, 0.225], ["Ga", 0.0, 0.0, 0.225], ["Ga", 0.1667, 0.3333, 0.225], ["Ga", 0.3333, 0.6667, 0.225], ["Ga", 0.3333, 0.1667, 0.225], ["Ga", 0.5, 0.5, 0.225], ["Ga", 0.6667, 0.8333, 0.225], ["Ga", 0.5, 0.0, 0.225], ["Ga", 0.6667, 0.3333, 0.225], ["Ga", 0.8333, 0.6667, 0.225], ["Ga", 0.8333, 0.1667, 0.225], ["N", 0.1667, 0.6667, 0.2388], ["N", 0.3333, 1.0, 0.2388], ["N", 0.1667, 0.1667, 0.2388], ["N", 0.3333, 0.5, 0.2388], ["N", 0.5, 0.8333, 0.2388], ["N", 0.5, 0.3333, 0.2388], ["N", 0.6667, 0.6667, 0.2388], ["N", 0.8333, 1.0, 0.2388], ["N", 0.6667, 0.1667, 0.2388], ["N", 0.8333, 0.5, 0.2388], ["N", 0.0, 0.8333, 0.2388], ["N", 1.0, 0.3333, 0.2388], ["H", 0.3333, 1.0, 0.2609], ["H", 0.1667, 0.1667, 0.2609], ["H", 0.3333, 0.5, 0.2609], ["H", 0.5, 0.8333, 0.2609], ["H", 0.6667, 0.6667, 0.2609], ["H", 0.6667, 0.1667, 0.2609], ["H", 0.8333, 0.5, 0.2609], ["H", 0.0, 0.8333, 0.2609], ["H", 1.0, 0.3333, 0.2609], ["Al", 0.4861, 0.3324, 0.94], ["O", 0.1698, 0.1123, 0.6961], ["N", 0.685, 0.3024, 0.8377], ["O", 0.5162, 0.6566, 0.8116], ["O", 0.3112, 0.6416, 0.6458], ["Al", 0.176, 0.1244, 0.9016], ["N", 0.0187, 0.844, 0.7125], ["O", 0.612, 0.7562, 0.6456], ["N", 0.8052, 0.1296, 0.7515], ["O", 0.6432, 0.8178, 0.7585], ["Al", 0.1084, 0.2303, 0.8606], ["Al", 0.9796, 0.2717, 0.7677], ["Al", 0.8671, 0.4154, 0.8296], ["O", 0.125, 0.9745, 0.9249], ["O", 0.6507, 0.0388, 0.8306], ["N", 0.1286, 0.3252, 0.6528], ["O", 0.3273, 0.4174, 0.7015], ["O", 0.4409, 0.3262, 0.8558], ["Al", 0.9058, 0.1804, 0.8944], ["N", 0.7939, 0.6185, 0.7554], ["Al", 0.3962, 0.6435, 0.8893], ["N", 0.247, 0.0899, 0.8037], ["O", 0.1372, 0.6222, 0.9121], ["O", 0.7302, 0.8645, 0.8533], ["Si", 0.6571, 0.0799, 0.665], ["O", 0.5332, 0.4665, 0.6489], ["O", 0.2443, 0.9956, 0.7448], ["Al", 0.8294, 0.5201, 0.9464], ["O", 0.9903, 0.0149, 0.6488], ["O", 0.8029, 0.2771, 0.7035], ["Al", 0.256, 0.7148, 0.7783], ["Al", 0.3926, 0.0225, 0.6599], ["O", 0.4012, 0.2332, 0.7543], ["Si", 0.1163, 0.839, 0.7428], ["Al", 0.1621, 0.6552, 0.8432], ["N", 0.7751, 0.0275, 0.9101], ["Al", 0.6498, 0.1606, 0.7608], ["N", 0.713, 0.5777, 0.8531], ["O", 0.5015, 0.0769, 0.7396], ["Si", 0.5813, 0.1352, 0.8275], ["N", 0.7122, 0.3493, 0.756], ["Al", 0.2506, 0.9321, 0.8202], ["O", 0.1392, 0.7945, 0.8402], ["N", 0.1603, 0.2961, 0.7822], ["O", 0.204, 0.3916, 0.8416], ["Al", 0.7196, 0.8605, 0.8931], ["Al", 0.8008, 0.0281, 0.8339], ["Si", 0.825, 0.1499, 0.714], ["Al", 0.0886, 0.099, 0.7904], ["N", 0.8721, 0.5418, 0.7015], ["O", 0.4398, 0.4493, 0.9616], ["O", 0.2019, 0.9047, 0.648], ["Al", 0.9931, 0.3521, 0.9466], ["O", 0.807, 0.758, 0.8047], ["Al", 0.1787, 0.277, 0.6904], ["O", 0.9247, 0.1722, 0.8557], ["O", 0.1639, 0.5561, 0.698], ["Al", 0.3627, 0.5859, 0.8351], ["N", 0.8051, 0.146, 0.6459], ["O", 0.8516, 0.5349, 0.9087], ["Al", 0.7407, 0.5968, 0.8919], ["N", 0.4686, 0.7561, 0.7013], ["Al", 0.4322, 0.416, 0.8879], ["N", 0.3977, 0.1545, 0.9598], ["Al", 0.359, 0.341, 0.7753], ["Al", 0.2826, 0.9898, 0.9421], ["N", 0.503, 0.9447, 0.6475], ["Al", 0.7227, 0.3686, 0.716], ["Si", 0.8816, 0.694, 0.7857], ["O", 0.4154, 0.0648, 0.8403], ["O", 0.3308, 0.4902, 0.9095], ["O", 0.3693, 0.8975, 0.9283], ["O", 0.3104, 0.6767, 0.8619], ["Al", 0.3727, 0.0681, 0.7739], ["O", 0.9987, 0.5082, 0.8568], ["Al", 0.6017, 0.4109, 0.8369], ["Al", 0.1479, 0.9496, 0.6827], ["Si", 0.5474, 0.3138, 0.664], ["O", 0.8763, 0.1937, 0.9632], ["N", 0.1635, 0.712, 0.7406], ["Al", 0.626, 0.4544, 0.7672], ["Al", 0.0016, 0.017, 0.7179], ["O", 0.0798, 0.2169, 0.9004], ["Al", 0.323, 0.4999, 0.9466], ["O", 0.896, 0.0373, 0.8012], ["N", 0.5414, 0.3346, 0.7011], ["Al", 0.0296, 0.5503, 0.7201], ["N", 0.2213, 0.5996, 0.8099], ["Al", 0.4939, 0.8441, 0.9389], ["O", 0.9377, 0.342, 0.9101], ["Al", 0.4697, 0.7716, 0.6632], ["Al", 0.8186, 0.966, 0.7628], ["Al", 0.4942, 0.4779, 0.7145], ["O", 0.8932, 0.5601, 0.8017], ["O", 0.8247, 0.6574, 0.6475], ["O", 0.9116, 0.9577, 0.9609], ["N", 0.166, 0.1056, 0.8624], ["Al", 0.9841, 0.5082, 0.895], ["O", 0.5455, 0.1278, 0.7923], ["Al", 0.509, 0.6601, 0.7728], ["Al", 0.6619, 0.6404, 0.6625], ["O", 0.4645, 0.571, 0.8646], ["Al", 0.1258, 0.408, 0.8091], ["O", 0.5821, 0.4646, 0.9102], ["O", 0.9588, 0.4807, 0.9617], ["O", 0.5345, 0.782, 0.9071], ["O", 0.7045, 0.3832, 0.646], ["Al", 0.3117, 0.6845, 0.7219], ["N", 0.6236, 0.9364, 0.9672], ["O", 0.1542, 0.3792, 0.9607], ["O", 0.9975, 0.4267, 0.7475], ["N", 0.9374, 0.3455, 0.8007], ["O", 0.0094, 0.5202, 0.6465], ["O", 0.0386, 0.813, 0.775], ["O", 0.1737, 0.826, 0.9625], ["Al", 0.7954, 0.0238, 0.948], ["O", 0.3635, 0.6696, 0.7579], ["O", 0.3162, 0.8878, 0.7895], ["N", 0.9827, 0.1739, 0.7015], ["Al", 0.8334, 0.6802, 0.7178], ["N", 0.3459, 0.6742, 0.9577], ["O", 0.6649, 0.3912, 0.9597], ["O", 0.0089, 0.0377, 0.7559], ["N", 0.6607, 0.6475, 0.7015], ["Al", 0.9584, 0.1499, 0.661], ["Al", 0.6862, 0.7045, 0.8339], ["O", 0.4034, 0.1898, 0.6454], ["O", 0.8783, 0.6888, 0.9599], ["O", 0.5732, 0.1658, 0.6704], ["Al", 0.637, 0.7972, 0.7177], ["Al", 0.884, 0.441, 0.7738], ["O", 0.3456, 0.2584, 0.9118], ["Al", 0.3995, 0.1371, 0.7217], ["O", 0.6914, 0.0231, 0.695], ["O", 0.5259, 0.3958, 0.8006], ["Al", 0.155, 0.5035, 0.6621], ["Al", 0.2253, 0.7266, 0.9404], ["O", 0.3237, 0.0056, 0.6937], ["N", 0.8054, 0.7709, 0.9073], ["Al", 0.9339, 0.8445, 0.9351], ["Al", 0.3197, 0.1646, 0.8416], ["O", 0.8177, 0.9157, 0.7216], ["Al", 0.8646, 0.5271, 0.6622], ["N", 0.4902, 0.5021, 0.7544]]}, "definitions": "The barrier for holes is the channel's valence edge less the insulator's, and that for electrons is the insulator's conduction edge less the channel's. By our own rule, the glass's valence edge passes over one filled level for every 20 anions, which in oxides usually puts it 0.2 to 0.7 eV under the highest, and with nitrogen can put it further. Its conduction edge passes over up to as many empty levels that are spread over fewer than ten atoms.", "run_times": ["r²SCAN and HSE06 on the channel's crystal (4 atoms): 11 s on 16 vCPUs (Intel Xeon).", "melt, quench and vibrations of the glass with PET-MAD, 6 runs (129 atoms): 1,399 to 3,285 s each on 4 vCPUs (AMD EPYC, Intel Xeon).", "r²SCAN relaxation of the glass in the DFT code, 6 runs (129 atoms): 130 to 382 s each on 16 vCPUs (Intel Xeon).", "levels of the glass in the DFT code, once with HSE06 and twice with dielectric-dependent PBE0, 6 runs (129 atoms): 133 to 316 s each on 16 vCPUs (AMD EPYC, Intel Xeon).", "melt and quench of the insulator on the channel with PET-MAD, 10 runs (312 atoms): 1,296 to 5,108 s each on 16 vCPUs (AMD EPYC, Intel Xeon).", "r²SCAN relaxation of the stack in the DFT code, 10 runs (402 atoms): 342 to 895 s each on 16 vCPUs (AMD EPYC, Intel Xeon)."]}